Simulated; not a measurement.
{"formula": "Zr3CoNi", "space_group": "C2/m", "property": "relaxed structure and formation energy", "method": {"name": "r²SCAN", "program": "dft", "known_error": "On alloys and other crystals with few anions or none in our tests, it missed measured formation enthalpies by 0.05 eV per atom and volumes by 1.5% on average. Its competing phases and elements may have used any of our builds. Put on one zero, their energies agreed within 0.13 meV per atom in nine of ten, but about one magnetic run in fifty ended in another state."}, "notes": ["DFT took every step of the relaxation. No distortion of lower symmetry was looked for, except any that an order of spins or orbitals brings, so the crystal may be unstable against one.", "The hull is built from a list of measured and predicted phases of these elements, in the same method. Most of those were relaxed by a learned potential and then loosely by DFT, which in a few left the potential's cell as it was.", "In our tests the cohesive energies of 22 transition metals missed by 0.4 eV per atom on average, and a compound carries its elements' errors in proportion.", "The states at the Fermi level are averaged over about 0.1 eV.", "A label such as Zr1 counts that element's sites, in the structure's order.", "The formation energy is relative to ω-Zr (lower in r²SCAN than its usual form), ferromagnetic fcc Co (lower in r²SCAN than its usual form) and ferromagnetic fcc Ni.", "Our list of phases has no other structure of this formula, so none was compared.", "r²SCAN puts the magnetic metals Cr, Fe and Co too low in energy beside many of their compounds, so one that has been made can seem unstable, most of all where that element is among its competing phases. In our tests, the formation energies of CoSb, Co₂P, Zr₂Co, HfCo₂, FeGe, FeSi and Cr₃Si lay about 0.1 to 0.2 eV per atom above measured ones, but those of Pt's alloys with Cr or Fe (CrPt₃, FePt, FePt₃ and Fe₃Pt) lay about as far below."], "caution": "Some of these results are doubtful; see the notes after them.", "structure": {"cell": {"a": 9.143, "b": 5.551, "c": 7.769, "beta": 115.55}, "sites": [["Zr", "4i", 0.0065, 0, 0.2586], ["Zr", "4i", 0.3013, 0, 0.1357], ["Zr", "4i", 0.3027, 0, 0.6706], ["Co", "4g", 0, 0.2667, 0], ["Ni", "4h", 0, 0.2932, 0.5]], "relaxed_in": "r²SCAN", "before_relaxation": {"source": "a calculated one from the Alexandria database", "space_group": "C2/m", "cell": {"a": 9.187, "b": 5.579, "c": 7.817, "beta": 115.34}, "sites": [["Zr", "4i", 0.0044, 0, 0.2546], ["Zr", "4i", 0.3013, 0, 0.1395], ["Zr", "4i", 0.3021, 0, 0.6649], ["Co", "4g", 0, 0.2736, 0], ["Ni", "4h", 0, 0.291, 0.5]]}}, "values": {"formation_energy_eV_per_atom": -0.19, "energy_above_hull_meV_per_atom": 120, "cohesive_energy_eV_per_atom": 5.48, "band_gap_eV": 0.0, "states_at_fermi_level_per_eV_per_atom": 0.82, "unenhanced_sommerfeld_coefficient_mJ_per_K2_per_mol_of_atoms": 1.93, "density_g_per_cm3": 7.31, "volume_Å3_per_atom": 17.79, "magnetic_order": "none", "dimensions_of_bonding": 3, "is_polar": false, "nearest_neighbours_Å": {"Ni–Ni": 2.3, "Zr–Co": 2.48}, "neighbours": {"Zr1": "2 Co at 2.48 Å, 2 Ni at 2.50 Å and 8 Zr at 3.10 to 3.25 Å [distorted icosahedron]", "Zr2": "4 Co (2 at 2.78 and 2 at 2.90 Å), 2 Ni at 2.86 Å and 10 Zr at 3.14 to 3.62 Å", "Zr3": "2 Co at 2.74 Å, 4 Ni (2 at 2.90 and 2 at 2.98 Å) and 10 Zr at 3.10 to 3.67 Å", "Co": "8 Zr at 2.48 to 2.90 Å and 2 Co at 2.59 and 2.96 Å", "Ni": "1 Ni at 2.30 Å and 8 Zr (2 at 2.50 and 6 at 2.86 to 2.98 Å)"}, "shortest_distances_of_other_pairs_Å": {"Co–Ni": 3.89}, "lowest_mixture_of_other_formulas": [{"formula": "Zr2Ni", "space_group": "I4/mcm", "share_of_atoms": 0.6, "formation_energy_eV_per_atom": -0.305, "structure_is_from": "the Materials Project"}, {"formula": "ZrCo", "space_group": "Pm-3m", "share_of_atoms": 0.4, "formation_energy_eV_per_atom": -0.318, "structure_is_from": "the Materials Project"}], "energy_above_that_mixture_meV_per_atom": 120, "lower_form_from_a_second_start": {"space_group": "C2/m", "cell": {"a": 9.417, "b": 6.003, "c": 6.867, "beta": 111.41}, "sites": [["Zr", "4i", 0.0004, 0, 0.2438], ["Zr", "4i", 0.3029, 0, 0.1531], ["Zr", "4i", 0.3037, 0, 0.6503], ["Co", "4g", 0, 0.3085, 0], ["Ni", "4h", 0, 0.3004, 0.5]]}}, "notes_on_the_results": {"notes": ["Started from a learned potential's guess instead, DFT relaxes the crystal into another form, with space group C2/m and 18.07 Å³ per atom, which is 7 meV per atom lower, and which the energy above the hull doesn't count. That form is ferromagnetic, with moments of up to 0.65 μB within atomic spheres.", "Neighbours in that form: Zr1 has 2 Co at 2.50 Å, 2 Ni at 2.52 Å and 10 Zr at 3.13 to 3.52 Å. Zr2 has 4 Co (2 at 2.70 and 2 at 3.24 Å), 2 Ni at 2.71 Å and 11 Zr at 3.13 to 3.59 Å. Zr3 has 2 Co at 2.70 Å, 4 Ni (2 at 2.70 and 2 at 3.22 Å) and 11 Zr at 3.18 to 3.58 Å. Co has 1 Co at 2.30 Å and 8 Zr (2 at 2.50, 4 at 2.70 and 2 at 3.24 Å). Ni has 1 Ni at 2.40 Å and 8 Zr (6 at 2.52 to 2.71 and 2 at 3.22 Å). The shortest Co–Ni distance is 3.43 Å.", "The other values and the later notes are of the crystal, and not of that form.", "No lower state came from starting with parallel or opposed spins."]}, "run_times": {"relaxation_and_ground_state": ["The learned potential PET-OMat, first guess at the structure, which DFT may not use (10 atoms): 11 s on 4 vCPUs (AMD EPYC).", "r²SCAN single point, 6 runs (10 atoms): from 27 s (60 k-points, spin-polarised) to 38 s (324 k-points, light settings) on 4 vCPUs (Intel Xeon), summing to 3.3 min.", "r²SCAN single point, 22 runs: from 17 s (10 atoms, 288 k-points, spin-polarised, light settings) to 1.9 min (20 atoms, 144 k-points, spin-polarised, light settings) on 16 vCPUs (Intel Xeon), summing to 18 min.", "r²SCAN relaxation, 3 runs (10 atoms): from 15 s (84 k-points, 4 steps) to 3.4 min (245 k-points, spin-polarised, 11 steps) on 16 vCPUs (Intel Xeon), summing to 4.2 min.", "r²SCAN single point, 7 runs (spin-polarised, light settings): from 1.9 min (20 atoms, 147 k-points) to 8.2 min (40 atoms, 80 k-points) on 16 vCPUs (Intel Xeon), summing to 27 min.", "r²SCAN single point with band energies (10 atoms, 288 k-points, bands at 320 k-points): 24 s on 16 vCPUs (Intel Xeon).", "Together these used 13 vCPU-hours."]}}